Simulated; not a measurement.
{"title": "Electromigration: the electrons' wind on dissolved Hf as it jumps into a vacancy of Nb", "method": "Plane-wave PAW DFT, at 570 eV with a Fermi–Dirac smearing of 0.1 eV and no spin–orbit coupling, in a cell of 64 sites at the cold lattice. r²SCAN relaxed this named jump's ends, from shaken starts, and its path, by a nudged elastic band of five images, and searched its start and top for lower electronic states. Other routes through the crystal weren't searched here. On a spline through that band, and with no further relaxation, 9 images (half of them by symmetry) gave self-consistent Hamiltonians on 5×5×5 k-points, which the program projected on s, p and d orbitals on 2×2×2. The highest energy is that of a parabola through the top three. The wind is from our own script, and not from that program. It sets each Hamiltonian into the infinite crystal, solves for the scattered waves at the Fermi level (broadened by 0.06 eV) to all orders, fills them as a current would with one relaxation time for all, and sums their work on the atom and its yielding neighbours. Between images it interpolates the Hamiltonians by a cubic, and takes more points of that wherever the force peaks. PBEsol, RPBE and LAK take the same path, scaled to each one's own volume of the crystal, and start from the same spin state. This is a jump in the bulk, whereas atoms in a thin line mostly move along its boundaries and faces. LAK's energies aren't given.", "our tests": "From cells of 64 sites to ones of 108 or 125, r²SCAN's K changed by 1 to 11% for the own atoms of Al, Cu and Mo, by 9 µΩ·cm (over half of a value near zero) for Rh's, and by 40% for Ni in NiAl. From about 100 sites to twice as many, it changed by 7% for that jump and by 4% for one of Al in CuAl2. Twice as many images changed it by 2% or less for Mn in Cu and Nb in Al3Nb, by 3 and 12 µΩ·cm (17% and nearly all, of values near zero) for Ir in IrAl and Rh in RhSi, and by 6 to 48% for Co in Cu, Rh, Ir, W and Co2Si, whose electronic state seems to switch on the way. A band of 11 images changed it by at most 5% in five crooked jumps, and twice the broadening raised Mo's by 11%. On unrelaxed jumps in PBEsol, a rough second route through the program's own linear response gave the force at the top within about 15% in Cu and Al and 35% in Mo. The single relaxation time is untested, and matters most where electrons and holes nearly cancel.", "lab check": "This method missed its lab check. Against 14 firmly measured effective charges times resistivities, nearly all in noble or simple metals, the main method had the wrong sign in 1 (sodium, whose cold cell distorted), and erred by a factor of 1.7 on average, with a wrong sign counted as tenfold. Against 14 less certain ones it had the wrong sign in 4, and the factor was 3.3. In transition metals its sign was wrong in 3 of 4. Most measurements include the direct force, and laboratories differ severalfold. We found none for Ru, Mo, Rh, Ir, W or a compound.", "host": {"formula": "Nb", "structure": "bcc", "space group": "Im-3m (229)", "a, b and c in r²SCAN, Å": [3.304, 3.304, 3.304]}, "jump": {"sites": "from the Nb site to another", "length, Å": 2.86, "in units of a, b and c": [0.5, 0.5, 0.5]}, "result": {"about": "K is the current's work over the whole jump, divided by the jump's length, the charge e and the current density. It's negative where the atom is pushed along the electrons' flow, towards the anode, and K over the metal's resistivity is the wind's part of this jump's effective charge Z*. The field's direct force isn't in it. An element's measured Z* combines all the jumps that carry it through the crystal, and a solute's also has the flow of vacancies around it.", "the wind's coefficient K, in µΩ·cm, for a current along the jump": {"r²SCAN": 77, "PBEsol": 72, "RPBE": 76, "LAK": 81}, "K with the Fermi level 0.05 eV lower and higher, in r²SCAN": [75, 78], "direction": "As calculated, with the current along the jump, the wind pushes it against the electrons' flow in each method, and their range is 12% of their mean. K's real sign may be the opposite, since this method often had the wrong sign against the few, uncertain measurements in transition metals.", "the size of its mean force at 10 MA/cm², in r²SCAN, eV/µm": 0.077, "the highest energy over the start, with no current, eV": {"r²SCAN": 0.51, "PBEsol": 0.43, "RPBE": 0.45}, "rates": {"about": "The common logarithm of (kT/h) exp(−E/kT), per second, for this jump once the vacancy is there, with the highest energy as E. The prefactor is assumed, so it may be a power of ten or two off. In our tests, larger cells changed such barriers by up to 7%, or by up to about 2.5 powers of ten at 105 °C.", "105 °C": {"r²SCAN": 6.1, "PBEsol": 7.2, "RPBE": 6.9}, "400 °C": {"r²SCAN": 9.3, "PBEsol": 9.9, "RPBE": 9.8}}}, "along the path, in r²SCAN": {"the atom's progress along the jump at each image, Å": [0.33, 0.57, 0.84, 1.13, 1.43, 1.73, 2.02, 2.29, 2.53], "energy at each image, eV": [0.0, 0.05, 0.2, 0.41, 0.51, 0.41, 0.2, 0.05, 0.0], "K in each stretch between images, µΩ·cm": [79, 78, 106, 129, 129, 107, 78, 79], "its nearest atoms in r²SCAN, Å": {"at the start": ["3 Nb at 2.89", "2 Nb at 3.00", "1 Nb at 3.01", "3 Nb at 3.09", "1 Nb at 3.16", "2 Nb at 3.46", "1 Nb at 3.47"], "at the top": ["6 Nb at 2.87"]}, "the whole defect's resistivity, µΩ·cm per at.%": {"by our script, with Ziman's formula, along the jump": {"at the start": 7.23, "at the middle image": 8.24}, "at the start, as a mean over directions": {"by that formula": 7.56, "by the program's own solver, in r²SCAN": 7.22}}}, "series": ["The electrons' wind on dissolved Hf in conductors for wiring", "The electrons' wind on atoms that jump 2.86 Å into a vacancy of Nb"], "structures, in r²SCAN": {"crystal": {"primitive vectors, Å": [[-1.6522, 1.6522, 1.6522], [1.6522, -1.6522, 1.6522], [1.6522, 1.6522, -1.6522]], "atoms, Å": ["Nb 0 0 0"], "supercell, in primitive vectors": [[4, 0, 0], [0, 4, 0], [0, 0, 4]]}, "the jump's two sites, Å": [[0.0, 0.0, 0.0], [1.6522, 1.6522, 1.6522]], "the atom and its nearest at the start, from its first site": ["Hf 0.188 0.191 0.191", "Nb 1.689 -1.776 1.689", "Nb -1.78 1.689 1.689", "Nb 1.689 1.687 -1.778", "Nb -1.65 -1.649 1.694", "Nb -1.65 1.69 -1.652", "Nb 1.693 -1.648 -1.651", "Nb 0.056 3.271 0.057", "Nb 0.055 0.054 3.273", "Nb 3.272 0.058 0.06", "Nb -1.633 -1.633 -1.633", "Nb -3.263 0.003 0.001", "Nb 0.006 -3.263 0.003", "Nb 0.002 0.003 -3.265", "Nb 0.072 3.21 3.209", "Nb 3.214 0.072 3.212", "Nb 3.214 3.214 0.072"], "the atom and its nearest at the top, from its first site": ["Hf 0.826 0.826 0.826", "Nb 1.691 -1.768 1.69", "Nb -0.039 3.42 -0.038", "Nb 3.421 -0.041 -0.038", "Nb -1.768 1.693 1.69", "Nb -0.039 -0.037 3.422", "Nb 1.691 1.689 -1.77", "Nb -1.568 -1.565 1.631", "Nb 3.22 3.217 0.021", "Nb 0.019 3.218 3.221", "Nb 1.633 -1.566 -1.569", "Nb -1.567 1.635 -1.568", "Nb 3.219 0.017 3.22", "Nb 3.228 3.226 3.22", "Nb -1.575 -1.574 -1.568", "Nb 1.619 4.951 1.62", "Nb 0.033 -3.299 0.032", "Nb 1.622 1.621 4.952", "Nb 0.03 0.032 -3.299", "Nb -3.302 0.034 0.032", "Nb 4.954 1.618 1.62"]}, "run_times": ["r²SCAN relaxation of the perfect crystal (1 atoms): 4 s on 8 vCPUs (AMD EPYC).", "r²SCAN relaxations and nudged elastic band in the DFT code (63 atoms): 5,371 s on 16 vCPUs (Intel Xeon).", "r²SCAN single points along a jump, with their models in local orbitals, in the DFT code (63 atoms): 1,355 s on 16 vCPUs (AMD EPYC 9755).", "PBEsol stresses of the perfect crystal, for its volume, in the DFT code (1 atoms): 7 s on 8 vCPUs (AMD EPYC).", "PBEsol single points along a jump, with their models in local orbitals, in the DFT code (63 atoms): 604 s on 16 vCPUs (AMD EPYC).", "RPBE stresses of the perfect crystal, for its volume, in the DFT code (1 atoms): 7 s on 8 vCPUs (AMD EPYC).", "RPBE single points along a jump, with their models in local orbitals, in the DFT code (63 atoms): 725 s on 16 vCPUs (AMD EPYC).", "LAK stresses of the perfect crystal, for its volume, in the DFT code (1 atoms): 10 s on 8 vCPUs (AMD EPYC).", "LAK single points along a jump, with their models in local orbitals, in the DFT code (63 atoms): 1,126 s on 16 vCPUs (Intel Xeon 6975P-C).", "r²SCAN residual resistivity in the DFT code (63 atoms): 246 s on 16 vCPUs (Intel Xeon Platinum 8488C)."]}